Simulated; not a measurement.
{"formula": "C12H17NS", "space_group": "P2_1", "property": "orbital make-up of the electronic states", "method": {"name": "r²SCAN+rVV10, with Löwdin's projections of the states", "program": "our DFT code", "known_error": "In our tests on 61 crystals, our DFT code and VASP agreed within 0.05 eV on a centre and 1 point on a share nine times in ten, but another choice of orbitals often changes a share by 10 to 60% of itself, and typically moves a centre by 0.1 eV, or by 0.3 for an early metal's d and 0.7 for a metal's p."}, "notes": ["Our DFT code projects the states on free atoms' orbitals, made orthogonal by Löwdin's method, and our own script averages over energy, so counts and shares are approximate.", "A shell's centre is the mean energy of the middle 80% of its filled states, over all its element's atoms, and its marks are the means around their 10% and 90% points. Its count includes its share of the bonds, so a formally empty shell has one too.", "What a shell has below the lowest energy that is counted, as in the 2s bands of N, O and F, is left out, so its count can be short.", "Energies are from the valence-band top, and states are counted down to −12 eV. A shell may have gaps between its marks, so its centre is a mean and needn't be a level. Weight in a distant band can pull a mark far out, and the centre too.", "The shares of the highest filled and the lowest empty state are means over any states that are degenerate with them. Those within 0.3 eV can differ, since a flatter band nearby can outweigh that state.", "The rest of the states lies in shells that aren't named, such as most elements' outer s, or in no orbital, as between the atoms.", "The remaining notes are on the crystal's structure and ground state.", "In a crystal of molecules, the gap in r²SCAN+rVV10 was typically 35 to 45% narrower than by G₀W₀ in our tests."], "structure": {"cell": {"a": 7.179, "b": 7.769, "c": 9.88, "beta": 102.66}, "sites": [["C", "2a", 0.0157, 0, 0.1221], ["C", "2a", 0.0975, 0.1627, 0.1376], ["C", "2a", 0.1094, 0.8644, 0.2008], ["C", "2a", 0.1148, 0.5578, 0.5492], ["C", "2a", 0.2664, 0.8221, 0.664], ["C", "2a", 0.2707, 0.1931, 0.2311], ["C", "2a", 0.2825, 0.8922, 0.293], ["C", "2a", 0.2901, 0.6286, 0.6491], ["C", "2a", 0.3624, 0.1108, 0.7595], ["C", "2a", 0.3672, 0.0556, 0.3096], ["C", "2a", 0.4121, 0.9195, 0.7728], ["C", "2a", 0.4184, 0.8569, 0.9196], ["H", "2a", -0.0139, 0.5878, 0.5862], ["H", "2a", 0.0257, 0.2701, 0.0783], ["H", "2a", 0.051, 0.7352, 0.1888], ["H", "2a", 0.1188, 0.4803, 0.9516], ["H", "2a", 0.1017, 0.6144, 0.4462], ["H", "2a", 0.1232, 0.418, 0.5396], ["H", "2a", 0.1268, 0.8428, 0.6897], ["H", "2a", 0.2238, 0.1305, 0.7859], ["H", "2a", 0.2595, 0.8815, 0.5626], ["H", "2a", 0.2777, 0.8703, 0.9442], ["H", "2a", 0.2999, 0.5666, 0.7505], ["H", "2a", 0.3553, 0.7863, 0.3543], ["H", "2a", 0.3521, 0.1557, 0.6532], ["H", "2a", 0.4291, 0.479, 0.5305], ["H", "2a", 0.468, 0.1889, 0.8291], ["H", "2a", 0.4613, 0.7221, 0.9327], ["H", "2a", 0.4799, 0.4323, 0.005], ["N", "2a", 0.4602, 0.5816, 0.5954], ["S", "2a", 0.3449, 0.4082, 0.262]], "relaxed_in": "r²SCAN+rVV10", "starting_structure": "a measured one from the Crystallography Open Database"}, "values": {"filled_shells": {"C 2p": {"electrons_per_atom": 2.9, "centre_eV": -4.91, "lower_mark_eV": -8.7, "upper_mark_eV": -1.9}, "H 1s": {"electrons_per_atom": 0.7, "centre_eV": -5.24, "lower_mark_eV": -9.2, "upper_mark_eV": -3.1}, "N 2p": {"electrons_per_atom": 3.8, "centre_eV": -4.68, "lower_mark_eV": -9.6, "upper_mark_eV": -0.2}, "S 3p": {"electrons_per_atom": 4.0, "centre_eV": -2.37, "lower_mark_eV": -6.8, "upper_mark_eV": -0.3}}, "shares_within_0.3_eV_of_the_valence_band_top_percent": {"C 2p": 43, "N 2p": 30, "S 3p": 19, "H 1s": 4, "the rest": 5}, "shares_within_0.3_eV_of_the_conduction_band_bottom_percent": {"C 2p": 80, "S 3p": 5, "H 1s": 2, "N 2p": 1, "the rest": 11}, "shares_of_the_highest_filled_state_percent": {"C 2p": 46, "N 2p": 34, "S 3p": 12, "H 1s": 4, "the rest": 5}, "shares_of_the_lowest_empty_state_percent": {"C 2p": 81, "S 3p": 4, "H 1s": 3, "N 2p": 1, "the rest": 12}}, "ground_state": {"method": "r²SCAN+rVV10", "program": "our DFT code", "energy_above_hull_meV_per_atom": 112, "magnetic_order": "none"}, "run_times": {"this_property": ["Our DFT code, r²SCAN+rVV10 single point with density of states (62 atoms, 48 k-points, 336-point k-mesh for the density of states): 3.3 min on 16 vCPUs (AMD EPYC)."]}}